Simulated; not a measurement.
{"formula": "Rb2Zn2Si8O19", "space_group": "C2", "property": "band gap", "method": {"name": "HSE06, without phonons or spin–orbit coupling, but for the values that name the coupling", "program": "dft"}, "notes": ["HSE06's band edges were sought on its k-mesh, at points where the ground state's bands lie at or near their edges, and where its own levels pointed to a narrower gap. So a place that symmetry doesn't fix is usually taken from those bands, and is only rough.", "Coordinates of k are in the reciprocal axes of the conventional cell."], "values": {"band_gap_eV": 6.22, "gap_type": "indirect", "valence_top_at": "near k = (0.89, 0.37, −0.47)", "conduction_bottom_at": "Γ", "least_direct_gap_eV": 6.39, "least_direct_gap_at": "Γ", "band_gap_with_spin_orbit_eV": 6.22}, "structure": {"cell": {"a": 13.892, "b": 5.143, "c": 12.504, "beta": 107.36}, "sites": [["Rb", "4c", 0.129, 0, 0.1509], ["Zn", "4c", 0.2008, 0.0213, 0.911], ["Si", "4c", 0.0003, 0.6659, 0.3329], ["Si", "4c", 0.0736, 0.5178, 0.9239], ["Si", "4c", 0.1275, 0.1746, 0.43], ["Si", "4c", 0.2008, 0.9201, 0.6572], ["O", "2a", 0, 0.6019, 0], ["O", "4c", 0.0142, 0.6359, 0.7996], ["O", "4c", 0.0432, 0.3994, 0.3967], ["O", "4c", 0.0803, 0.9001, 0.3753], ["O", "4c", 0.0856, 0.2101, 0.9231], ["O", "4c", 0.1036, 0.7323, 0.6424], ["O", "4c", 0.1691, 0.1512, 0.5643], ["O", "4c", 0.1811, 0.6697, 0.9686], ["O", "4c", 0.2166, 0.2371, 0.3761], ["O", "4c", 0.246, 0.0247, 0.7815]], "relaxed_in": "r²SCAN", "starting_structure": "a guess, made by putting other elements into another crystal's structure, and relaxing or resizing it with learned potentials"}, "ground_state": {"method": "r²SCAN", "program": "dft", "energy_above_hull_meV_per_atom": 1, "band_gap_eV": 4.95, "magnetic_order": "none"}, "notes_on_the_results": {"notes": ["Spin–orbit coupling doesn't change the gap in r²SCAN on this structure, and so is taken not to change HSE06's."], "on_the_method": {"known_error": "In our tests on 19 crystals other than halides to which it gave over 6 eV, HSE06 missed the measured gap, mostly an edge of absorption, by 0.65 eV on average, and was usually too narrow."}}, "run_times": {"this_property": ["HSE06 single point with band energies (31 atoms, 16 k-points, bands at 4 k-points): 43 s on 16 vCPUs (Intel Xeon).", "r²SCAN+SOC single point with band energies (31 atoms, 30 k-points, with a search for the band edges over many further k-points): 2.1 min on 16 vCPUs (Intel Xeon).", "Together these used 46 vCPU-minutes.", "Of these, the runs added for a study of the band edges with spin–orbit coupling (methods run: r²SCAN+SOC) used 34 vCPU-minutes.", "A calculation may also rest on runs that weren't added for it."]}}